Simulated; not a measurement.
{"formula": "V3Mn5", "space_group": "Cmmm", "property": "electric field gradients and quadrupole couplings", "method": {"name": "r²SCAN", "program": "dft", "known_error": "In our tests on 74 crystals, none a known magnet or with a U, 83 quadrupole couplings lay typically 10% from the measured ones, but small ones can be far off, and in four salts with nearly degenerate d orbitals Fe's Mössbauer splittings were mostly 1.6 to 3 times too large."}, "notes": ["The gradients are for atoms at rest. Vzz is the tensor's principal value of largest size. A coupling is the size of eQVzz/h, for the isotope's tabulated quadrupole moment Q (Stone, IAEA, INDC(NDS)-0833, 2021). A site's number counts its element's sites in the structure's order.", "The remaining notes are on the crystal's structure and ground state.", "r²SCAN can give a metal moments that are too large, or that the real one lacks, and can choose the wrong order.", "r²SCAN's large moments on V or Mn made several metals' volumes over 5% too large in our tests."], "caution": "Some of these results are doubtful; see the notes after them.", "values": {"sites": {"V1": {"Vzz_1e21_V_per_m2": 2.58, "asymmetry": 0.68, "Vzz_axis": "along a", "isotope": "51V", "quadrupole_coupling_size_MHz": 3.24, "highest_NQR_line_MHz": 0.661}, "V2": {"Vzz_1e21_V_per_m2": 1.37, "asymmetry": 0.47, "Vzz_axis": "at 51° to its shortest bond (to Mn)", "isotope": "51V", "quadrupole_coupling_size_MHz": 1.72, "highest_NQR_line_MHz": 0.36}, "Mn1": {"Vzz_1e21_V_per_m2": -1.48, "asymmetry": 0.92, "isotope": "55Mn", "quadrupole_coupling_size_MHz": 11.8, "highest_NQR_line_MHz": 3.17}, "Mn2": {"Vzz_1e21_V_per_m2": 0.44, "asymmetry": 0.86, "isotope": "55Mn", "quadrupole_coupling_size_MHz": 3.5, "highest_NQR_line_MHz": 0.947}, "Mn3": {"Vzz_1e21_V_per_m2": 0.49, "asymmetry": 0.93, "isotope": "55Mn", "quadrupole_coupling_size_MHz": 3.89, "highest_NQR_line_MHz": 1.04}}}, "structure": {"cell": {"a": 6.096, "b": 8.533, "c": 4.259}, "sites": [["V", "2a", 0, 0, 0], ["V", "4j", 0, 0.2591, 0.5], ["Mn", "2b", 0.5, 0, 0], ["Mn", "4e", 0.25, 0.25, 0], ["Mn", "4h", 0.2398, 0, 0.5]], "relaxed_in": "r²SCAN", "starting_structure": "a calculated one from the Alexandria database"}, "ground_state": {"method": "r²SCAN", "program": "dft", "energy_above_hull_meV_per_atom": 5, "magnetic_order": "ferrimagnetic", "kind_of_order_is_decided_in_this_method": false}, "notes_on_the_results": {"notes": ["By Löwdin's projections, V1's d orbitals hold 4.00 electrons, and dxy + dx²−y² − (dxz + dyz)/2 − dz² is 0.00, with z along the axis of Vzz; V2's d orbitals hold 3.96 electrons, and dxy + dx²−y² − (dxz + dyz)/2 − dz² is −0.02, with z along the axis of Vzz. These counts move charge from anions to cations, so they compare only between sites with like neighbours, and to about 0.03 electron. A positive imbalance makes Vzz more positive, but uneven p orbitals, which aren't counted, often outweigh it.", "At Mn1, Mn2 and Mn3, a coarser mesh of k-points may change the gradient by up to a quarter, or by 0.04 × 10²¹ V/m² where it is small.", "The gradients are those of the magnetic state, whose order, uneven filling of the orbitals or slight distortion can give a site a gradient or an asymmetry that the structure's symmetry forbids. Where it makes a site's atoms differ, the largest is given. Vzz runs from −1.11 to +2.58 at V1 and from −1.48 to +0.68 at Mn1. An NQR line leaves out the hyperfine field of that order, which would split it.", "Where the asymmetry is near 1, Vzz's sign and axis say little.", "The remaining notes are on the crystal's structure and ground state.", "The magnetic order is undecided, since the lowest states are too close to rank with confidence.", "In its magnetic order, a distortion shifts atoms by up to 0.04 Å, which is averaged out in the structure that is given."]}, "run_times": {"this_property": ["r²SCAN single point with electric field gradients, 2 runs (16 atoms, spin-polarised): 78 s (384 k-points) and 2.8 min (864 k-points) on 16 vCPUs (Intel Xeon).", "r²SCAN single point (16 atoms, 384 k-points, spin-polarised): 2.1 min on 16 vCPUs (Intel Xeon).", "Together these used 98 vCPU-minutes."]}}